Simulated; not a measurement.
{"material": "A free film of monoclinic (P2₁/c) ZrO2 with (100) faces, 5 layers of cations thick, at its crystal's own lattice, bare", "series": ["A free film of ZrO2 with faces that come from the fluorite cube's {100}, 5 layers of cations thick, at its crystal's own lattice, bare. What changes is the phase and its face.", "A free film of monoclinic (P2₁/c) ZrO2 with (100) faces, at its crystal's own lattice, bare. What changes is the thickness.", "A free film of a compound in the phase monoclinic (P2₁/c) with (100) faces, 5 layers of cations thick, at its crystal's own lattice, bare. What changes is the compound."], "method": "Plane-wave PAW DFT in VASP 6.6.1, with static nuclei and a 600 eV cutoff, on a neutral periodic film of Zr10O20 with 14 Å of vacuum and a dipole correction. It was cut from the crystal's r²SCAN+rVV10 structure (indexed on a cell of 5.130, 5.234 and 5.291 Å at 90.0°, 99.1° and 90.0°), with a face of 5.234 × 5.291 Å at 90.0°. Energies are on a 2×2 k-mesh that is shifted off Γ. Levels are on a 2×2 one with Γ, which can miss a band's edge, and so are HSE06's energies, as differences from r²SCAN+rVV10's. One-shot HSE06 is HSE06's energy and levels on r²SCAN+rVV10's orbitals, without self-consistency. There is no vibrational energy, substrate or electrode. The learned potential PET-MAD, with an electrostatic term of ours, relaxed 332 arrangements of a face on 1 cut between the layers of cations, with the inside held, and then 18 whole films. It also relaxed 1 start made from the forms that like films take at another thickness or strain, in a smaller cell or in a like compound. With steps from PET-MAD, r²SCAN+rVV10 relaxed 2 structures, and this is the lowest that keeps the phase. The others ended +0.00 eV from it. No larger cell was searched, and no other phase unless this film or a like one fell into it. Every atom was free, with no symmetry. The other functionals' values are single points on that structure and on its crystal's. By our own marks, a film keeps its phase if at most a twentieth of its middle layers' bonds break, as few are new, and as vectors they lie within 0.42 Å of the crystal's on average. A bond that moves by over 1.2 Å counts as broken.", "known_errors": ["r²SCAN+rVV10's bare surface energies, as means over Wulff shapes, against 17 measured on oxides, nearly all by calorimetry on powders: 28% off on average (our mark is 25%), and 7 are too large in size; the changes between them are 79% off (mark 50%), and 37 of 49 go the right way. This missed our marks. The measurements disagree too: monoclinic ZrO2 has 3.45 J/m² by its heat of solution (Radha et al., 2009), and 1.93 by that of adsorbing water (Drazin and Castro, 2015).", "r²SCAN+rVV10's shifts of the outer atoms, against 18 from diffraction on TiO2, Al2O3, MgO and ZnO: 64% off on average (our mark is 40%), and 12 are too large in size; 16 of 18 have the right sign. This missed our marks.", "The crystals' ionisation energies in HSE06, one-shot or self-consistent, against 9 from photoemission on oxides and GaN: 7% off on average (our mark is 10%), and 3 are too large in size; the changes between them are 71% off (mark 50%), and 24 of 27 go the right way. This missed our marks.", "A search with twice the effort, from another seed, found a lower form, by over 0.02 J/m², in 0 of 40 bare films that keep their phase. The largest gain was 0.00 J/m², or 0% of their mean surface energy.", "The records give the forms so found, but a film with no such start may have missed as much.", "In PBEsol, Quantum ESPRESSO's energies for each area differ from VASP's by 1.1% on average, in 82 of our bare films.", "On average over the 319 of our bare ZrO2 films that had both, one-shot HSE06 differs from self-consistent HSE06 by 0.2% in the energy for each area, +0.05 eV (+0.6%) in the ionisation energy and +0.12 eV (+2.4%) in the gap."], "thickness_at_the_crystal's_density_nm": 1.27, "r²SCAN+rVV10_phase": "Of the 28 bonds that its middle has as cut, it has broken 0, and it has made 0 new. As vectors they lie 0.05 Å from the crystal's. The coordination there is 6.8. So it keeps its phase.", "energies": {"about": "The film's energy over that of its crystal, for the area of its two faces, so it's their mean.", "surface_energy_J_per_m2": {"r²SCAN+rVV10": 2.177, "r²SCAN": 1.952, "PBEsol": 1.831, "LDA": 2.087, "one-shot HSE06": 1.852, "HSE06": 1.849, "spread_as_percent_of_the_main_value": 16}, "the_compound's_usual_phase": "monoclinic (P2₁/c)", "the_film's_energy_over_that_phase's_crystal_meV_per_cation": {"r²SCAN+rVV10": 752.5, "r²SCAN": 674.9, "PBEsol": 633.0, "LDA": 721.4, "one-shot HSE06": 640.3, "HSE06": 639.3}}, "r²SCAN+rVV10_stress": {"about": "The film's stress beyond its crystal's, as the mean of its two faces. It's positive where a face would shrink, and x is along the cell's first axis.", "surface_stress_N_per_m": {"xx": 1.7, "yy": 1.45, "xy": -2.48}}, "levels_eV": {"the_top's_vacuum_over_the_bottom's": {"r²SCAN+rVV10": -0.27, "r²SCAN": -0.27, "PBEsol": -0.23, "LDA": -0.24, "HSE06": -0.3}, "about_the_edges": "Against the vacuum beside each face. The film's own edges are its last filled and first empty levels, wherever in the film they lie. The crystal's edges are those of the bulk, placed by the mean potential at the middle layers' cations, so they leave out surface states and confinement.", "the_film's_own_edges": {"r²SCAN+rVV10": {"top": {"ionisation_energy": 7.2, "electron_affinity": 3.24}, "bottom": {"ionisation_energy": 7.47, "electron_affinity": 3.51}, "gap": 3.96}, "one-shot HSE06": {"top": {"ionisation_energy": 7.95, "electron_affinity": 2.81}, "bottom": {"ionisation_energy": 8.22, "electron_affinity": 3.07}, "gap": 5.14}, "HSE06": {"top": {"ionisation_energy": 7.91, "electron_affinity": 2.87}, "bottom": {"ionisation_energy": 8.2, "electron_affinity": 3.17}, "gap": 5.03}}, "the_crystal's_edges": {"r²SCAN+rVV10": {"top": {"ionisation_energy": 7.51, "electron_affinity": 3.36}, "bottom": {"ionisation_energy": 7.78, "electron_affinity": 3.63}, "gap": 4.14}, "one-shot HSE06": {"top": {"ionisation_energy": 8.24, "electron_affinity": 2.92}, "bottom": {"ionisation_energy": 8.51, "electron_affinity": 3.19}, "gap": 5.32}, "HSE06": {"top": {"ionisation_energy": 8.22, "electron_affinity": 3.0}, "bottom": {"ionisation_energy": 8.52, "electron_affinity": 3.29}, "gap": 5.22}}}, "r²SCAN+rVV10_structure": {"about": "Coordinations are Hoppe's effective ones, with their weighted bond lengths. An anion's charge is Bader's, with its hydrogens'. A face's anions are those down to 1.2 Å under its outer layer of cations.", "space_group_within_0.05_A": "P1", "its_cut_leaves_two_like_faces": false, "the_crystal": {"coordination": 6.7, "bond_A": 2.143, "bader_charge_e": 2.67, "anions": ["4 O on 3 cations at 2.10 Å, -1.31 e", "4 O on 4 cations at 2.21 Å, -1.36 e"]}, "layers_of_cations_from_the_top": {"coordination": [4.7, 6.8, 6.8, 6.7, 5.2], "bond_A": [2.054, 2.157, 2.142, 2.14, 2.086], "bader_charge_e": [2.59, 2.64, 2.67, 2.66, 2.58]}, "spacings_between_them_A": [2.754, 2.225, 2.808, 2.212], "their_changes_from_the_crystal's_percent": [-1.7, -1.7, 0.2, -2.2], "each_face's_anions_and_any_foreign_ones_inside": {"top": ["2 O on 2 cations at 2.05 Å, -1.27 e", "2 O on 3 cations at 2.09 Å, -1.31 e"], "bottom": ["2 O on 2 cations at 1.98 Å, -1.21 e", "2 O on 4 cations at 2.25 Å, -1.39 e"]}, "cell_A": [[5.234, 0.0, 0.0], [0.0, 5.291, 0.0], [0.0, 0.0, 26.0]], "fractional_positions": {"O": "0.8811 0.4431 0.7301; 0.4247 0.9712 0.7223; 0.9960 0.8722 0.6681; 0.3988 0.4247 0.6631; 0.8840 0.2906 0.6248; 0.6049 0.7881 0.6173; 0.2645 0.1591 0.5576; 0.2315 0.6589 0.5556; 0.7437 0.1390 0.5352; 0.7578 0.6369 0.5336; 0.1557 0.0505 0.4639; 0.3473 0.5501 0.4634; 0.6575 0.9027 0.4343; 0.8454 0.4025 0.4339; 0.2446 0.8205 0.3652; 0.2580 0.3202 0.3652; 0.7633 0.7926 0.3391; 0.7395 0.2923 0.3390; 0.3181 0.7452 0.2700; 0.1847 0.2454 0.2699", "Zr": "0.6443 0.7102 0.6944; 0.1173 0.2188 0.6943; 0.9523 0.9104 0.5888; 0.5491 0.4104 0.5879; 0.4560 0.8918 0.5030; 0.0453 0.3932 0.5025; 0.9512 0.0611 0.3949; 0.5510 0.5615 0.3947; 0.0710 0.5471 0.3097; 0.4316 0.0474 0.3097"}}, "run_times": ["a crystal's r²SCAN+rVV10 relaxation in VASP, with steps from PET-MAD (12 atoms): 274 s on 16 vCPUs (AMD EPYC).", "a search of the faces with the learned potential PET-MAD, 2 runs (30 atoms): 246 to 731 s each on 16 vCPUs (Intel Xeon).", "a film's r²SCAN+rVV10 relaxation in VASP, with steps from PET-MAD, 2 runs (30 atoms): 483 to 607 s each on 16 vCPUs (AMD EPYC).", "relaxations with the learned potential PET-MAD (30 atoms): 27 s on 8 vCPUs (AMD EPYC).", "a film's single points in VASP, in r²SCAN+rVV10, r²SCAN, PBEsol and the LDA, with Bader's charges by critic2 (30 atoms): 453 s on 16 vCPUs (AMD EPYC).", "a film's one-shot HSE06 single point in VASP, after one in r²SCAN+rVV10 (30 atoms): 241 s on 16 vCPUs (AMD EPYC).", "a film's HSE06 single point in VASP, after one in r²SCAN+rVV10 (30 atoms): 1,812 s on 16 vCPUs (AMD EPYC).", "a crystal's single points in VASP, in r²SCAN+rVV10, r²SCAN, PBEsol and the LDA, with Bader's charges by critic2 (12 atoms): 187 s on 8 vCPUs (AMD EPYC).", "a crystal's one-shot HSE06 single point in VASP, after one in r²SCAN+rVV10, 2 runs (12 atoms): 177 to 197 s each on 8 vCPUs (AMD EPYC).", "a crystal's HSE06 single point in VASP, after one in r²SCAN+rVV10 (12 atoms): 854 s on 16 vCPUs (AMD EPYC).", "a crystal's single points in VASP, in r²SCAN+rVV10, r²SCAN, PBEsol and the LDA, with Bader's charges by critic2 (12 atoms): 179 s on 16 vCPUs (AMD EPYC).", "a crystal's HSE06 single point in VASP, after one in r²SCAN+rVV10 (12 atoms): 1,148 s on 32 vCPUs (AMD EPYC)."]}